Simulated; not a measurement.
{"formula": "GeAsSe", "space_group": "Pnna", "property": "point defect", "of": {"defect": "N on Se's site"}, "method": {"name": "HSE06 supercell at one k-point, with the atoms relaxed from where r²SCAN+rVV10 left them after a search in PBEsol, and corrected for its size, with r²SCAN+rVV10's changes of energy in a larger supercell of 96 atoms", "program": "VASP 6.6.1, with our DFT code for the band gap and the permittivities, and pydefect 0.10.1 for the correction", "known_error": "Only two deep acceptors' levels were checked, which were 0.06 and 0.13 eV deeper than measured; those tests had no larger supercell and no relaxation in the hybrid."}, "notes": ["Charges from +1 to −1 were calculated, in a supercell of 48 atoms whose images lie 10.2 Å apart. There, at one mean-value k-point, away from Γ, VASP relaxed 13 defect structures with PBEsol, and then, with r²SCAN+rVV10, the best at each charge that the defect held. A relaxation stops, often at its first step in the second functional, once it is predicted to gain under 4 meV more in the first or 8 meV in the second, and that gain is counted. One that runs out of steps may have up to 50 meV left. The size correction (after Kumagai and Oba) uses a static permittivity of 7.4 to 12.9 by axis.", "Only the nearest neighbours are listed, so longer bonds may be left out.", "The remaining notes are on the crystal's structure and ground state.", "The gap in r²SCAN+rVV10 is typically 20 to 30% too narrow, by our tests."], "caution": "Some of these results are doubtful; see the notes after them.", "structure": {"cell": {"a": 5.085, "b": 10.188, "c": 11.907}, "sites": [["Ge", "4c", 0.25, 0, 0.2343], ["Ge", "4d", 0.7052, 0.25, 0.25], ["As", "8e", 0.0785, 0.5855, 0.8688], ["Se", "8e", 0.0716, 0.6566, 0.39]], "relaxed_in": "r²SCAN+rVV10", "starting_structure": "a measured one from the Crystallography Open Database"}, "values": {"host_band_gap_eV": 2.32, "stable_charges": [1, 0, -1], "transition_levels": [{"charges": "+1/0", "above_valence_band_eV": 0.61, "below_conduction_band_eV": 1.71}, {"charges": "0/-1", "above_valence_band_eV": 0.88, "below_conduction_band_eV": 1.43}], "capture_of_a_carrier": {"charge_before": 0, "captures": "electron", "zero_phonon_line_eV": 1.43, "relaxation_energy_eV": 0.37, "mean_phonon_energy_meV": 34, "huang_rhys_factor": 11.0, "classical_barrier_to_nonradiative_capture_eV": 0.76, "emission_peak_if_radiative_eV": 1.06, "emission_width_at_300_K_eV": 0.35}}, "ground_state": {"method": "r²SCAN+rVV10", "program": "our DFT code", "energy_above_hull_meV_per_atom": 0, "magnetic_order": "none"}, "notes_on_the_results": {"notes": ["VASP then relaxed the perfect cell and three of the defect's structures in HSE06, on the same lattice but without dispersion forces. The perfect cell's atoms moved by up to 0.03 Å, which gained 0.05 eV, and the defect's structures were given the same moves beforehand. The valence-band top is the perfect cell's highest level, moved by r²SCAN's step from its k-point to the true top. The gap of 2.32 eV is HSE06's by our DFT code on r²SCAN's structure, plus the 0.05 eV by which relaxing widened it at the cell's k-point.", "With r²SCAN+rVV10, VASP also relaxed the states that are stable or nearly so in a larger supercell, of 96 atoms whose images lie 14.4 Å apart, and corrected them likewise. That changed their energies by −0.05 eV at +1, −0.07 eV at 0 and −0.04 eV at −1. HSE06 wasn't run in that cell, and its energies at those charges are given the same changes.", "As the Fermi level rises through the gap, the defect's charge goes from +1 to 0, then −1. (+1/0) lies 0.61 eV above the valence-band top and 1.71 eV below the conduction-band bottom. (0/−1) lies 0.88 eV above the valence-band top and 1.43 eV below the conduction-band bottom.", "Counting from the valence-band top, the study from r²SCAN+rVV10's energies, in HSE06's gap of 2.27 eV on r²SCAN's structure, has (+1/0) at 0.37 eV; (0/−1) at 0.76 eV.", "At a charge of −1, it has 2 Ge at 1.81 Å, where Se had 2 Ge at 2.36 Å, and lies 0.5 Å off the site. At a charge of 0, with one unpaired electron and 67% of the atoms' spin on one N, it has 2 Ge at 1.86 Å, where Se had 2 Ge at 2.36 Å, and lies 0.7 Å off the site. At a charge of +1, it has 2 Ge at 1.92 Å and 1 Se at 1.94 Å, where Se had 2 Ge at 2.36 Å, and lies 1.4 Å off the site.", "The defect's own relaxation in HSE06 gained 0.02 eV at +1, 0.03 eV at 0 and 0.01 eV at −1.", "At a charge of 0 the defect can capture an electron from the conduction-band bottom, which frees 1.43 eV. The atoms then move, by 3.2 amu^½ Å in mass-weighted distance, and give 0.37 eV to phonons, so the emission peaks at 1.06 eV. Of that relaxation, 0.05 eV is the correction for the cell's size, mostly for the ions' polarisation beyond it. The motion and its forces are only those within the cell. By the forces that set off that motion, the phonons' mean energy is 34 meV, and so the Huang–Rhys factor is 11. That makes the band 0.26 eV wide at half its height in the cold, and 0.35 eV at 300 K. The two states' parabolas cross 0.76 eV up, which is the classical barrier to capture without light. Any error in HSE06's gap passes into these energies. Stiff modes rule the phonons' mean energy, so the Huang–Rhys factor is a lower bound. In our one test, HSE06 put the emission of C in GaN 0.6 eV too low.", "At a charge of +1 at least one starting structure didn't settle, or rearranged the whole cell, and is left out."]}, "run_times": {"this_property": ["Our DFT code, r²SCAN single point (24 atoms, 16 k-points): 13 s on 4 vCPUs (AMD EPYC).", "Our DFT code, r²SCAN single point (24 atoms, 72 k-points): 9 s on 16 vCPUs (AMD EPYC).", "Our DFT code, r²SCAN single point with band energies, 3 runs (24 atoms, 16 k-points): from 11 s (bands at 36 k-points) to 13 s (bands at 52 k-points) on 16 vCPUs (AMD EPYC), summing to 36 s.", "Our DFT code, r²SCAN single point with band energies (24 atoms, 32 k-points, bands at 4 k-points): 28 s on 4 vCPUs (AMD EPYC).", "Our DFT code, HSE06 single point with band energies (24 atoms, 20 k-points, bands at 10 k-points): 6.6 min on 32 vCPUs (AMD EPYC).", "Our DFT code, r²SCAN DFPT Γ-point phonons, permittivity and Born charges with their ground state (24 atoms, 36 k-points, further k-points of its own for the field's response): 2.3 min on 16 vCPUs (AMD EPYC).", "pydefect, finite-size charge corrections, 17 runs: 2 to 3 s each on 4 vCPUs, summing to 35 s.", "Its runs, timed or not, include those on the perfect crystal, and the semilocal search for the defect's structures."]}}